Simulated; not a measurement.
{"formula": "BiSI", "space_group": "Pnma", "property": "orbital make-up of the electronic states", "method": {"name": "r²SCAN+rVV10, with Löwdin's projections of the states", "program": "our DFT code", "known_error": "In our tests on 61 crystals, our DFT code and VASP agreed within 0.05 eV on a centre and 1 point on a share nine times in ten, but another choice of orbitals often changes a share by 10 to 60% of itself, and typically moves a centre by 0.1 eV, or by 0.3 for an early metal's d and 0.7 for a metal's p."}, "notes": ["Our DFT code projects the states on free atoms' orbitals, made orthogonal by Löwdin's method, and our own script averages over energy, so counts and shares are approximate.", "A shell's centre is the mean energy of the middle 80% of its filled states, over all its element's atoms, and its marks are the means around their 10% and 90% points. Its count includes its share of the bonds, so a formally empty shell has one too.", "Energies are from the valence-band top, and states are counted down to −17 eV. A shell may have gaps between its marks, so its centre is a mean and needn't be a level. Weight in a distant band can pull a mark far out, and the centre too.", "The shares of the highest filled and the lowest empty state are means over any states that are degenerate with them. Those within 0.3 eV can differ, since a flatter band nearby can outweigh that state.", "The rest of the states lies in shells that aren't named, such as most elements' outer s, or in no orbital, as between the atoms.", "These states are calculated without spin–orbit coupling, which would split Bi 6p and I 5p.", "The remaining notes are on the crystal's structure and ground state.", "Without spin–orbit coupling, the gap in r²SCAN+rVV10 of a compound of Pb, Bi or Po can be far wider than the real one, as it is in PbTe and Bi₂Te₃.", "With spin–orbit coupling a gap in r²SCAN+rVV10 is usually too narrow, so it needn't be nearer the real one than the gap without."], "caution": "The crystal's structure or ground state is in some doubt; see the notes after the results.", "values": {"filled_shells": {"Bi 6s": {"electrons_per_atom": 1.9, "centre_eV": -9.88, "lower_mark_eV": -13.3, "upper_mark_eV": -4.0}, "Bi 6p": {"electrons_per_atom": 2.2, "centre_eV": null, "lower_mark_eV": null, "upper_mark_eV": -1.3}, "S 3p": {"electrons_per_atom": 4.6, "centre_eV": -2.07, "lower_mark_eV": null, "upper_mark_eV": -0.5}, "I 5p": {"electrons_per_atom": 5.3, "centre_eV": -1.37, "lower_mark_eV": -3.4, "upper_mark_eV": -0.4}}, "shares_within_0.3_eV_of_the_valence_band_top_percent": {"I 5p": 61, "S 3p": 30, "Bi 6s": 4, "Bi 6p": 3, "the rest": 2}, "shares_within_0.3_eV_of_the_conduction_band_bottom_percent": {"Bi 6p": 66, "I 5p": 13, "S 3p": 7, "Bi 6s": 1, "the rest": 14}, "shares_of_the_highest_filled_state_percent": {"I 5p": 54, "S 3p": 39, "Bi 6s": 3, "Bi 6p": 2, "the rest": 2}, "shares_of_the_lowest_empty_state_percent": {"Bi 6p": 69, "I 5p": 9, "S 3p": 5, "Bi 6s": 1, "the rest": 16}}, "structure": {"cell": {"a": 8.578, "b": 4.174, "c": 10.357}, "sites": [["Bi", "4c", 0.1298, 0.25, 0.1232], ["S", "4c", 0.3409, 0.25, 0.4521], ["I", "4c", 0.5094, 0.25, 0.8287]], "relaxed_in": "r²SCAN+rVV10", "starting_structure": "a measured one from the Crystallography Open Database"}, "ground_state": {"method": "r²SCAN+rVV10", "program": "our DFT code", "energy_above_hull_meV_per_atom": 0, "magnetic_order": "none"}, "notes_on_the_results": {"notes": ["Part of Bi 6p lies far down, among the s bands, which pull its lower mark down to −10.9 eV, and can pull its centre too, which comes out at −3.61 eV, so neither is given as a value.", "Part of S 3p lies far down, among the s bands, which pull its lower mark down to −5.0 eV, so that isn't given as a value.", "The remaining notes are on the crystal's structure and ground state.", "Only estimates put some other structures of this formula higher, so one may still be lower. They rest partly on a stored DFT result in our DFT code's r²SCAN, shifted by a fit to the scale of our DFT code's r²SCAN+rVV10, and partly on a structure that a learned potential relaxed, and DFT didn't."]}, "run_times": {"this_property": ["Our DFT code, r²SCAN+rVV10 single point with density of states (12 atoms, 54 k-points, 546-point k-mesh for the density of states): 28 s on 16 vCPUs (AMD EPYC)."]}}